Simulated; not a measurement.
{"formula": "AgCrTe2", "space_group": "R3m", "property": "lattice thermal conductivity", "of": {"temperature_K": 300}, "method": {"name": "the phonons' Boltzmann equation with three-phonon, four-phonon and isotope scattering but none by spins, and wave-like tunnelling between branches, on forces from r²SCAN+rVV10", "program": "The DFT code, phono3py 4.13 and FourPhonon 1.3, with our own scripts for the force constants", "known_error": "In our test of r²SCAN near 300 K on 7 crystals with such strongly damped phonons, it was typically a factor of 1.4 from the measured value, and mostly too low. None of those was a metal or a magnet, or held hydrogen."}, "notes": ["The crystal is taken as perfectly ordered, and any mixing of its elements on one kind of site, as in a solid solution, would usually lower the conductivity, and greatly if their masses differ widely.", "The conductivity is a mean over directions, for the perfect lattice as it is at 0 K, whether or not that survives to this temperature.", "The force constants were fitted to the forces in 108 randomly displaced supercells, without the long-range forces of Born charges, for which the crystal's gap in r²SCAN+rVV10 is too narrow.", "The forces are those of the antiferromagnetic state that was calculated, at 0 K. Heat that the spins carry is left out, and so is their scattering of phonons. That scattering would lower the lattice's part, above all where the spins are disordered. In our test at 300 K, MnF₂, MnO and MnTe, and NiO and Fe₂O₃ with a U, came out at 0.7 to 1.4 times their measured conductivities, but Cr₂O₃ at 3.4 times.", "The strongest bonds set the cubic forces' share, which says little of a loosely held atom.", "The carriers' medians are weighted by the heat that each mode carries, and that of the free path needn't be the product of the other two. These medians follow whichever modes still carry the heat, so more scattering can raise them.", "Branches are counted from the lowest at each wavevector.", "The phonons' mesh has 3,969 wavevectors, and a listed mode's share of the heat is that of all its equivalent wavevectors together. The modes nearest Γ also stand for the longer waves that the mesh misses, so their shares, and those of the lowest frequencies, depend on the mesh. The four-phonon rates are sampled at random, so the lifetime and share of a mode that is scattered mostly that way can be far off.", "Tunnelling between branches is in the conductivity, and is left out of the shares of the heat and of the medians.", "The grains' walls are taken to scatter every phonon. The values by axis within one grain have the bulk crystal's tunnelling.", "An element's sites are numbered in the order in which the structure lists them.", "The heat capacity and the diffusivity too are the vibrations' alone.", "Wavevectors q are in the reciprocal axes of the conventional cell.", "The values leave out spin–orbit coupling.", "The remaining notes are on the crystal's structure and ground state.", "r²SCAN+rVV10 can choose the wrong magnetic order, or give one to a crystal that really has none."], "caution": "Some of these results are doubtful; see the notes after them.", "values": {"conductivity_W_per_m_K": 1.3, "conductivity_by_axis_W_per_m_K": {"a": 1.5, "b": 1.5, "c": 1.0}, "isotopically_pure_conductivity_W_per_m_K": 1.3, "conductivity_in_100_nm_grains_W_per_m_K": 0.74, "conductivity_by_axis_within_one_100_nm_grain_W_per_m_K": {"a": 0.82, "b": 0.82, "c": 0.58}, "frequency_below_which_heat_is_carried_in_100_nm_grains_cm-1": {"50%": 29, "90%": 215}, "percent_of_heat_by_the_lowest_three_branches_in_100_nm_grains": 69, "lattice_thermal_diffusivity_mm2_per_s": 0.86, "isochoric_heat_capacity_MJ_per_m3_K": 1.54, "heat_carriers": {"median_free_path_nm": 81, "median_speed_km_per_s": 1.6, "median_lifetime_ps": 50, "percent_of_heat_capacity_that_carries_half_the_heat": 0.2}, "frequency_below_which_heat_is_carried_cm-1": {"50%": 17, "90%": 109}, "percent_of_heat_by_frequency_cm-1": {"0 to 25": 70, "25 to 50": 12, "50 to 75": 4, "75 to 100": 4, "100 to 125": 2, "125 to 150": 1, "150 to 175": 1, "175 to 200": 0, "200 to 225": 4, "over 225": 3}, "percent_of_heat_by_branch": {"1": 32, "2": 31, "3": 21, "4": 2, "5": 3, "6": 1, "7 to 12": 9}, "modes_that_carry_the_most_heat": [{"branch": 3, "at": "q = (1/21, 0, 0)", "equivalent_wavevectors": 6, "frequency_cm-1": 16, "speed_km_per_s": 3.4, "lifetime_ps": 85, "percent_of_heat": 8.2}, {"branch": 2, "at": "q = (1/21, 0, 0)", "equivalent_wavevectors": 6, "frequency_cm-1": 9, "speed_km_per_s": 1.9, "lifetime_ps": 270, "percent_of_heat": 7.6}, {"branch": 1, "at": "q = (1/21, 0, 0)", "equivalent_wavevectors": 6, "frequency_cm-1": 6, "speed_km_per_s": 1.5, "lifetime_ps": 330, "percent_of_heat": 6.0}, {"branch": 2, "at": "q = (1/21, 0, 1/3)", "equivalent_wavevectors": 6, "frequency_cm-1": 12, "speed_km_per_s": 1.8, "lifetime_ps": 150, "percent_of_heat": 4.2}, {"branch": 2, "at": "q = (0, 1/21, 1/3)", "equivalent_wavevectors": 6, "frequency_cm-1": 13, "speed_km_per_s": 1.8, "lifetime_ps": 150, "percent_of_heat": 3.9}, {"branch": 1, "at": "q = (1/21, 0, 1/3)", "equivalent_wavevectors": 6, "frequency_cm-1": 12, "speed_km_per_s": 1.7, "lifetime_ps": 150, "percent_of_heat": 3.7}, {"branch": 1, "at": "q = (0, 1/21, 1/3)", "equivalent_wavevectors": 6, "frequency_cm-1": 10, "speed_km_per_s": 1.5, "lifetime_ps": 140, "percent_of_heat": 2.6}, {"branch": 1, "at": "q = (1/21, 1/21, 0)", "equivalent_wavevectors": 6, "frequency_cm-1": 11, "speed_km_per_s": 1.5, "lifetime_ps": 130, "percent_of_heat": 1.9}], "heat_capacity_weighted_anharmonic_linewidth_percent_of_frequency": 6.3, "cubic_forces_at_classical_thermal_displacements_percent_of_harmonic": 22, "four_phonon_percent_of_heat_carrying_phonons_scattering": 28, "tunnelling_percent_of_conductivity": 7}, "structure": {"cell": {"a": 4.055, "c": 21.771}, "sites": [["Ag", "3a", 0, 0, 0], ["Cr", "3a", 0, 0, 0.1455], ["Te", "3a", 0, 0, 0.4091], ["Te", "3a", 0, 0, 0.877]], "relaxed_in": "r²SCAN+rVV10", "starting_structure": "a calculated one from the Materials Project"}, "ground_state": {"method": "r²SCAN+rVV10", "program": "dft", "energy_above_hull_meV_per_atom": 39, "magnetic_order": "antiferromagnetic"}, "notes_on_the_results": {"notes": ["The conductivity would be 39% higher without four-phonon scattering, and unchanged in the relaxation-time approximation.", "Our own correction for the longest sound waves, which phono3py's mesh samples poorly, gives 17% of the conductivity.", "Tunnelling isn't calculated again for the mean values without four-phonon scattering, with one isotope of each element and in grains, but is held at 0.10 W/(m K).", "By the fitted force constants, the lowest optical mode at Γ is 55 cm⁻¹, moving the atoms mostly perpendicular to c, with 65% of its kinetic energy on Ag and 28% on Te (28% on Te2); and the lowest mode of the waves that double the cell, at q = (0, 0, 3/2), is 20 cm⁻¹, moving the atoms mostly perpendicular to c, with 55% of its kinetic energy on Te (29% on Te1 and 26% on Te2), 34% on Ag and 11% on Cr. Under 40 cm⁻¹ the fit can be off by tens of cm⁻¹, and can hide a weak instability.", "At 300 K its phonons are strongly damped. Heat then also shifts their frequencies, which is left out, and can change the value by a third or more.", "A separate calculation of its harmonic spectrum, by frozen waves, found no imaginary mode at its own wavevectors.", "The remaining notes are on the crystal's structure and ground state.", "Calculated moments can open a gap as narrow as this crystal's in one that is really a metal, as r²SCAN's do in TaSe₂, though a real gap may also be wider."]}, "run_times": {"this_property": ["Drawing of randomly displaced supercells: 1 s on 4 vCPUs (AMD EPYC).", "r²SCAN+rVV10 single point, 112 runs (spin-polarised): from 35 s (32 atoms, 18 k-points) to 1.9 min (40 atoms, 24 k-points) on 16 vCPUs (AMD EPYC), summing to 2.0 h.", "phono3py and FourPhonon, phonon Boltzmann transport with three-phonon scattering and randomly sampled four-phonon processes, after a fit of force constants to given forces (4 atoms, 3,969 three-phonon q-points): 3.0 min on 16 vCPUs (AMD EPYC).", "Together these used 32 vCPU-hours."]}}